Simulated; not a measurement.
{"formula": "Ga2AlSb3", "space_group": "I-4m2", "property": "point defect", "of": {"defect": "Si on Al's site"}, "method": {"name": "r²SCAN+rVV10 supercell at one k-point, searched from several starting structures in PBEsol, corrected for its size, and set against HSE06's band edges", "program": "VASP 6.6.1, with our DFT code for the band edges and the permittivity, and pydefect 0.10.1 for the correction", "known_error": "Twenty donors' levels were 0.15 eV from measured ones on average, but the seven deeper than 0.1 eV were 0.4 off and the worst 1.4; formation energies were 0.5 eV off for Schottky and Frenkel pairs, nearly all in halides, and a like calculation of neutral oxygen vacancies was 0.8 eV off."}, "notes": ["Charges from +1 to −3 were calculated, in a supercell of 54 atoms whose images lie 13.0 Å apart. There, at one mean-value k-point, away from Γ, VASP relaxed 19 defect structures with PBEsol, and then, with r²SCAN+rVV10, the best at each charge that the defect held. A relaxation stops, often at its first step in the second functional, once it is predicted to gain under 4 meV more in the first or 8 meV in the second, and that gain is counted. One that runs out of steps may have up to 50 meV left. The size correction (after Kumagai and Oba) uses a static permittivity of 14.3 to 14.4 by axis.", "The remaining notes are on the crystal's structure and ground state.", "Without spin–orbit coupling, a narrow gap in r²SCAN+rVV10 of a compound of Sb, Te, Hg or Tl can be too wide as well as too narrow.", "With spin–orbit coupling a gap in r²SCAN+rVV10 is usually too narrow, so it needn't be nearer the real one than the gap without."], "caution": "Some of these results are doubtful; see the notes after them.", "values": {"host_band_gap_eV": 1.18, "stable_charges": [1, 0], "transition_levels": [{"charges": "+1/0", "above_valence_band_eV": 1.07, "below_conduction_band_eV": 0.11}], "formation_energy_with_fermi_level_at_valence_band_top_eV": {"+1": 0.24, "0": 1.31, "-1": 2.56, "-2": 4.38}, "formation_energy_with_fermi_level_in_mid_gap_eV": 0.83, "growth_for_these_energies": {"favours_the_defect": "most", "chemical_potentials_from_elements_at_0_K_eV": {"Si": 0.0, "Al": -0.47}, "in_equilibrium_with": ["elemental Sb", "elemental Si", "solid AlSb from the Materials Project"]}, "unpaired_electrons": {"+1": 0, "0": 1}}, "structure": {"cell": {"a": 4.329, "c": 18.37}, "sites": [["Ga", "4e", 0, 0, 0.3328], ["Al", "2a", 0, 0, 0], ["Sb", "2c", 0, 0.5, 0.25], ["Sb", "4f", 0, 0.5, 0.584]], "relaxed_in": "r²SCAN+rVV10", "starting_structure": "a guess, made by putting other elements into another crystal's structure, and relaxing or resizing it with learned potentials"}, "ground_state": {"method": "r²SCAN+rVV10", "program": "our DFT code", "energy_above_hull_meV_per_atom": 3, "magnetic_order": "none"}, "notes_on_the_results": {"notes": ["Aligned by the mean electrostatic potential, HSE06's valence-band top lies 0.16 eV below r²SCAN+rVV10's, and its conduction-band bottom 0.19 eV above r²SCAN+rVV10's, whose gap is 0.83 eV with the supercell's settings. These values leave out spin–orbit coupling, which narrows the ground state's gap by 0.21 eV. Unless it is said below, a deep level stays put while those edges move, so its depth changes by that edge's shift.", "No negative state was found to be stable in the gap (though the crossing (0/−1) lies only 0.07 eV inside the conduction band).", "At a charge of +1, it has 4 Sb at 2.63 Å, where Al had 4 Sb at 2.66 Å. At a charge of 0, with one unpaired electron and 54% of the atoms' spin on one Si and two Sb, it has 4 Sb at 2.64 Å, where Al had 4 Sb at 2.66 Å.", "At a charge of −1 it or the atoms near it can rearrange, but the best such structure that was found misses being stable by 0.07 eV where it comes nearest: it has 3 Sb at 2.65 Å, 1 Al at 2.99 Å and 1 Ga at 3.19 Å, where Al had 4 Sb at 2.66 Å (of which 1 Sb is now 3.94 Å away), and lies 1.7 Å off the site.", "These energies put the crystal 3 meV per atom above its competing phases of other formulas, which is within the functional's error, so it is taken as level with them, which narrows the chemical potentials' range or fixes them.", "These further numbers aren't settled. At a charge of 0 the search for a trapped electron found one that is bound by 0.07 eV, but only 21% of it lies on its leading atom. The distortion that traps the electron costs 0.17 eV, so that its light would peak at 0.94 eV.", "With the Fermi level at the valence-band top, the formation energy is 6.38 eV at a charge of −3. By these runs that charge is never stable, and in a larger cell the defect may not keep it.", "At a charge of −2, where it isn't stable, the last carriers may be the band's own, which only so small a cell holds near the defect. Only the nearest neighbours are listed, so longer bonds may be left out."]}, "run_times": {"this_property": ["Our DFT code, r²SCAN single point, 2 runs (6 atoms): 6 s (64 k-points) and 9 s (243 k-points) on 4 vCPUs (AMD EPYC).", "Our DFT code, r²SCAN single point with band energies, 3 runs (6 atoms, 147 k-points): from 7 s (bands at 4 k-points) to 14 s (bands at 92 k-points) on 4 vCPUs (AMD EPYC), summing to 29 s.", "Our DFT code, HSE06 single point with band energies (6 atoms, 147 k-points, bands at 3 k-points): 72 s on 16 vCPUs (AMD EPYC).", "Our DFT code, r²SCAN DFPT Γ-point phonons, permittivity and Born charges with their ground state (6 atoms, 147 k-points, 1,176-point k-mesh for the density and further k-points of its own for the field's response): 53 s on 16 vCPUs (AMD EPYC).", "pydefect, finite-size charge corrections, 26 runs: 2 s each on 4 vCPUs (Intel Xeon), summing to 52 s.", "Its runs, timed or not, include those on the perfect crystal, and any on an element, but not those behind its hull of competing phases."]}}